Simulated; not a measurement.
{"formula": "YOF", "space_group": "F-43m", "property": "relaxed structure and formation energy", "method": {"name": "r²SCAN", "program": "dft", "known_error": "On oxides and halides in our tests, it missed measured formation enthalpies by 0.07 eV per atom and volumes by 1% on average. Its competing phases and elements may have used any of our builds. Put on one zero, their energies agreed within 0.13 meV per atom in nine of ten, but about one magnetic run in fifty ended in another state."}, "notes": ["A learned potential took the relaxation's first steps, and DFT finished it. No distortion of lower symmetry was looked for, except any that an order of spins or orbitals brings, so the crystal may be unstable against one.", "The hull is built from a list of measured and predicted phases of these elements, in the same method. Most of those were relaxed by a learned potential and then loosely by DFT, which in a few left the potential's cell as it was.", "In our tests the cohesive energies of 22 transition metals missed by 0.4 eV per atom on average, and a compound carries its elements' errors in proportion.", "The formation energy is relative to hcp Y (ferromagnetic in r²SCAN, unlike the real metal; the moments lower that metal by about 40 meV per Y atom), O₂ molecules and F₂ molecules.", "The gap in r²SCAN is typically 20 to 30% too narrow, by our tests."], "structure": {"cell": {"a": 5.382}, "sites": [["Y", "4a", 0, 0, 0], ["O", "4c", 0.25, 0.25, 0.25], ["F", "4d", 0.75, 0.75, 0.75]], "relaxed_in": "r²SCAN", "before_relaxation": {"source": "a calculated one from the Materials Project", "space_group": "F-43m", "cell": {"a": 5.441}, "sites": [["Y", "4a", 0, 0, 0], ["O", "4c", 0.25, 0.25, 0.25], ["F", "4d", 0.75, 0.75, 0.75]]}}, "values": {"formation_energy_eV_per_atom": -4.162, "energy_above_hull_meV_per_atom": 47, "cohesive_energy_eV_per_atom": 6.78, "band_gap_eV": 6.31, "gap_is_direct": false, "least_direct_gap_eV": 6.35, "density_g_per_cm3": 5.28, "volume_Å3_per_atom": 12.99, "magnetic_order": "none", "dimensions_of_bonding": 3, "is_polar": false, "nearest_neighbours_Å": {"Y–F": 2.33, "Y–O": 2.33}, "neighbours": {"Y": "4 O at 2.33 Å and 4 F at 2.33 Å [YO₄F₄ cube]", "O": "4 Y at 2.33 Å", "F": "4 Y at 2.33 Å"}, "shortest_distances_of_other_pairs_Å": {"Y–Y": 3.81}, "lowest_mixture_of_other_formulas": [{"formula": "Y7O6F9", "space_group": "C2", "share_of_atoms": 0.815, "formation_energy_eV_per_atom": -4.252, "structure_is_from": "the Materials Project"}, {"formula": "Y2O3", "space_group": "Ia-3", "share_of_atoms": 0.185, "formation_energy_eV_per_atom": -3.871, "structure_is_from": "the Materials Project"}], "energy_above_that_mixture_meV_per_atom": 19}, "measured": ["Measured on YOF (R-3m): band gap 7.2 eV (powder).", "Measured on YOF (phase not stated): density 5.18 g/cm³.", "Measured on YOF (R-3m): formation enthalpy -1235 kJ/mol (powder, 298 K, oxide melt drop solution calorimetry).", "Measured on YOF (R-3m): formation enthalpy -1235 kJ/mol, or -4.266 eV/atom (powder, 298 K, oxide melt drop solution calorimetry).", "Measured on YOF (R-3m): volume 13.10 Å³/atom (diffraction)."], "notes_on_the_results": {"notes": ["Through its 4 O and 4 F, Y shares edges with 12 Y.", "The crystal lies 47 meV per atom above another structure of this formula, a measured one (COD 2106385) in space group R-3m. That structure has a formation energy of −4.209 eV per atom and 13.1 Å³ per atom, and is listed with 6 atoms in its primitive cell. On its own mesh of k-points, that structure's gap is 5.6 eV in r²SCAN.", "No moments survive from a start with parallel spins.", "The band gap is indirect, from a point near k = (1, 0.17, 0.17) to X. At their nearest, the two edges' k-points lie 0.28 Å⁻¹ apart. The least direct gap lies at X. Here k is in the reciprocal axes of the conventional cell."]}, "run_times": {"relaxation_and_ground_state": ["The learned potential PET-MAD, first guess at the structure, which DFT may not use (3 atoms): 16 s on 4 vCPUs (AMD EPYC).", "r²SCAN single point, 2 runs (3 atoms): 3 s (1,024 k-points) and 4 s (6×6×6 k-mesh, spin-polarised) on 4 vCPUs (AMD EPYC).", "r²SCAN relaxation (3 atoms, 6×6×6 k-mesh, 5 steps): 4 s on 4 vCPUs (AMD EPYC).", "r²SCAN single point with band energies, 3 runs (3 atoms, 6×6×6 k-mesh): from 3 s (bands at 23 k-points) to 4 s (bands at 69 k-points) on 4 vCPUs (AMD EPYC), summing to 10 s.", "Together these used 2.5 vCPU-minutes."]}}